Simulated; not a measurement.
{"formula": "C14H28N2O8", "space_group": "P-1", "property": "orbital make-up of the electronic states", "method": {"name": "r²SCAN+rVV10, with Löwdin's projections of the states", "program": "our DFT code", "known_error": "In our tests on 61 crystals, our DFT code and VASP agreed within 0.05 eV on a centre and 1 point on a share nine times in ten, but another choice of orbitals often changes a share by 10 to 60% of itself, and typically moves a centre by 0.1 eV, or by 0.3 for an early metal's d and 0.7 for a metal's p."}, "notes": ["Our DFT code projects the states on free atoms' orbitals, made orthogonal by Löwdin's method, and our own script averages over energy, so counts and shares are approximate.", "A shell's centre is the mean energy of the middle 80% of its filled states, over all its element's atoms, and its marks are the means around their 10% and 90% points. Its count includes its share of the bonds, so a formally empty shell has one too.", "Energies are from the valence-band top, and states are counted down to −12 eV. A shell may have gaps between its marks, so its centre is a mean and needn't be a level. Weight in a distant band can pull a mark far out, and the centre too.", "The shares of the highest filled and the lowest empty state are means over any states that are degenerate with them. Those within 0.3 eV can differ, since a flatter band nearby can outweigh that state.", "The rest of the states lies in shells that aren't named, such as most elements' outer s, or in no orbital, as between the atoms.", "The remaining notes are on the crystal's structure and ground state.", "In a crystal of molecules, the gap in r²SCAN+rVV10 was typically 35 to 45% narrower than by G₀W₀ in our tests."], "caution": "Some of these results are doubtful; see the notes after them.", "values": {"filled_shells": {"C 2p": {"electrons_per_atom": 2.7, "centre_eV": -4.86, "lower_mark_eV": -8.3, "upper_mark_eV": -2.5}, "H 1s": {"electrons_per_atom": 0.7, "centre_eV": -5.16, "lower_mark_eV": -10.1, "upper_mark_eV": -2.7}, "O 2p": {"electrons_per_atom": 4.7, "centre_eV": -2.91, "lower_mark_eV": -7.4, "upper_mark_eV": -0.3}, "N 2p": {"electrons_per_atom": 3.1, "centre_eV": -6.37, "lower_mark_eV": -10.5, "upper_mark_eV": -2.8}}, "shares_within_0.3_eV_of_the_valence_band_top_percent": {"O 2p": 87, "C 2p": 7, "N 2p": 2, "H 1s": 1, "the rest": 2}, "shares_within_0.3_eV_of_the_conduction_band_bottom_percent": {"C 2p": 47, "O 2p": 31, "H 1s": 14, "the rest": 8}, "shares_of_the_highest_filled_state_percent": {"O 2p": 89, "C 2p": 8, "the rest": 2}, "shares_of_the_lowest_empty_state_percent": {"C 2p": 45, "O 2p": 29, "H 1s": 16, "the rest": 10}}, "structure": {"cell": {"a": 5.477, "b": 8.387, "c": 8.803, "alpha": 97.1, "beta": 92.7, "gamma": 95.62}, "sites": [["C", "2i", 0.061, 0.4508, 0.0549], ["C", "2i", 0.0816, 0.8194, 0.0842], ["C", "2i", 0.2833, 0.3816, 0.6273], ["C", "2i", 0.3096, 0.2261, 0.0668], ["C", "2i", 0.2978, 0.9122, 0.6498], ["C", "2i", 0.3789, 0.447, 0.4859], ["C", "2i", 0.379, 0.9468, 0.4946], ["H", "2i", 0.0621, 0.5833, 0.8578], ["H", "2i", 0.0141, 0.9219, 0.1511], ["H", "2i", 0.029, 0.7603, 0.5392], ["H", "2i", 0.1704, 0.8562, -0.0161], ["H", "2i", 0.2297, 0.3334, 0.8745], ["H", "2i", 0.2087, 0.7664, 0.1569], ["H", "2i", 0.2284, 0.516, 0.1128], ["H", "2i", 0.2171, 0.1911, 0.166], ["H", "2i", 0.2327, 1.0039, 0.4397], ["H", "2i", 0.236, 0.5125, 0.4382], ["H", "2i", 0.368, 0.1216, -0.0016], ["H", "2i", 0.3881, 0.833, 0.4208], ["H", "2i", 0.3944, 0.3441, 0.3987], ["H", "2i", 0.4651, 0.3157, 0.1041], ["O", "2i", 0.0796, 0.2931, 0.6124], ["O", "2i", 0.1043, 0.8049, 0.6504], ["O", "2i", 0.4048, 0.4164, 0.7539], ["O", "2i", 0.4019, 0.9787, 0.7699], ["N", "2i", 0.1332, 0.2996, 0.9699]], "relaxed_in": "r²SCAN+rVV10", "starting_structure": "a measured one from the Crystallography Open Database"}, "ground_state": {"method": "r²SCAN+rVV10", "program": "our DFT code", "energy_above_hull_meV_per_atom": 112, "magnetic_order": "none"}, "notes_on_the_results": {"notes": ["What a shell has below the lowest energy that is counted, as in the 2s bands of N, O and F, is left out, so its count can be short. That limit may run through a band here, so the marks and centres of H 1s and N 2p may depend on it.", "The remaining notes are on the crystal's structure and ground state.", "Its volume ends 7% smaller than in the measured structure from which it began. The calculation leaves out thermal and zero-point expansion."]}, "run_times": {"this_property": ["Our DFT code, r²SCAN+rVV10 single point with density of states (52 atoms, 45 k-points, 490-point k-mesh for the density of states): 75 s on 16 vCPUs (Intel Xeon)."]}}